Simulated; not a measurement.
{"formula": "AlP", "space_group": "F-43m", "property": "sound speeds, the Debye temperature, and rough estimates of the thermal conductivity", "method": {"name": "Christoffel's equation for sound, starting from the crystal as relaxed in vdW-DF3-opt2", "program": "VASP 6.6.1", "run_in": "vdW-DF3-opt2", "by_quantity": ["Debye temperature, longitudinal speed of sound, transverse speed of sound: vdW-DF3-opt2, from the elastic constants"], "in_general": "The elastic constants, from strained cells in the ground state's own method, give the speeds and the Debye temperature. Cahill's model gives the conductivity of a glass, and Slack's formula a rough one for the crystal, with no scattering calculated and the anharmonicity guessed from Poisson's ratio. In our test on 51 measured crystals, with r²SCAN's elastic constants, Slack's was typically off by a factor of 2.6, either way. The ground state's own program gives the stresses. Our own scripts fit the elastic constants to them, and apply the published formulas."}, "structure": {"cell": {"a": 5.486}, "sites": [["Al", "4a", 0, 0, 0], ["P", "4c", 0.25, 0.25, 0.25]], "relaxed_in": "vdW-DF3-opt2", "starting_structure": "a measured one from the Crystallography Open Database"}, "values": {"longitudinal_sound_speed_of_a_polycrystal_in_km/s": 7.96, "shear_sound_speed_of_a_polycrystal_in_km/s": 4.49, "Debye_mean_of_the_sound_speeds_in_km/s": 4.96, "highest_sound_speed_in_any_direction_in_km/s": 8.46, "lowest_sound_speed_in_any_direction_in_km/s": 3.69, "acoustic_impedance_of_a_polycrystal_in_MRayl": 18.6, "Debye_temperature_from_the_elastic_constants_in_K": 538, "least_lattice_thermal_conductivity_at_300_K_by_Cahill's_model_in_W/(m_K)": 1.03, "lattice_thermal_conductivity_at_300_K_by_Slack's_formula_in_W/(m_K)": 33.1}, "notes_on_the_results": {"notes": ["Sound, from the elastic constants by VASP's vdW-DF3-opt2: in a polycrystal 7.96 km/s lengthwise and 4.49 in shear, from a bulk modulus of 84.9 GPa, a shear modulus of 47.1 GPa and a density of 2.33 g/cm³. Its acoustic impedance is 18.6 MRayl.", "The three waves' speeds in km/s are 7.38, 5.13 and 5.13 along a. Over all directions they range from 3.69 to 8.46.", "Debye temperature: 538 K, from a mean speed of 4.96 km/s, which is over the single crystal's directions and weights the slowest waves most.", "Cahill's model gives 1.03 W/(m K) at 300 K for the conductivity that its lattice would have as a glass, which is roughly the least that it could have.", "Slack's formula gives 33 W/(m K) at 300 K, for 2 atoms in the primitive cell and a Grüneisen parameter of 1.58, which is only guessed from Poisson's ratio, 0.27. No scattering of phonons was calculated."]}, "run_times": {"this_calculation": ["The learned potential PET-OMat, finite-difference Hessian to precondition DFT's relaxation, 2 runs (2 atoms): 7 to 8 s each on 4 vCPUs (AMD EPYC).", "VASP, vdW-DF3-opt2 relaxation in a fixed cell for the elastic constants, 2 runs (2 atoms, 432 k-points, 2 steps): 23 to 24 s each on 16 vCPUs (AMD EPYC).", "Together these used 14 vCPU-minutes."]}}